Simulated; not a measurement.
{"formula": "C14H11N3O2S", "space_group": "P-1", "property": "orbital make-up of the electronic states", "method": {"name": "r²SCAN+rVV10, with Löwdin's projections of the states", "program": "our DFT code", "known_error": "In our tests on 61 crystals, our DFT code and VASP agreed within 0.05 eV on a centre and 1 point on a share nine times in ten, but another choice of orbitals often changes a share by 10 to 60% of itself, and typically moves a centre by 0.1 eV, or by 0.3 for an early metal's d and 0.7 for a metal's p."}, "notes": ["Our DFT code projects the states on free atoms' orbitals, made orthogonal by Löwdin's method, and our own script averages over energy, so counts and shares are approximate.", "A shell's centre is the mean energy of the middle 80% of its filled states, over all its element's atoms, and its marks are the means around their 10% and 90% points. Its count includes its share of the bonds, so a formally empty shell has one too.", "Energies are from the valence-band top, and states are counted down to −12 eV. A shell may have gaps between its marks, so its centre is a mean and needn't be a level. Weight in a distant band can pull a mark far out, and the centre too.", "The shares of the highest filled and the lowest empty state are means over any states that are degenerate with them. Those within 0.3 eV can differ, since a flatter band nearby can outweigh that state.", "The rest of the states lies in shells that aren't named, such as most elements' outer s, or in no orbital, as between the atoms.", "The remaining notes are on the crystal's structure and ground state.", "In a crystal of molecules, the gap in r²SCAN+rVV10 was typically 35 to 45% narrower than by G₀W₀ in our tests."], "caution": "Some of these results are doubtful; see the notes after them.", "values": {"filled_shells": {"C 2p": {"electrons_per_atom": 2.7, "centre_eV": -5.2, "lower_mark_eV": -9.7, "upper_mark_eV": -1.2}, "H 1s": {"electrons_per_atom": 0.7, "centre_eV": -5.95, "lower_mark_eV": -9.9, "upper_mark_eV": -3.3}, "O 2p": {"electrons_per_atom": 4.1, "centre_eV": -5.28, "lower_mark_eV": -9.1, "upper_mark_eV": -1.7}, "N 2p": {"electrons_per_atom": 3.0, "centre_eV": -5.12, "lower_mark_eV": -10.3, "upper_mark_eV": -1.5}, "S 3p": {"electrons_per_atom": 4.3, "centre_eV": -1.94, "lower_mark_eV": -5.8, "upper_mark_eV": -0.6}}, "shares_within_0.3_eV_of_the_valence_band_top_percent": {"C 2p": 66, "O 2p": 22, "S 3p": 6, "H 1s": 2, "N 2p": 1, "the rest": 2}, "shares_within_0.3_eV_of_the_conduction_band_bottom_percent": {"C 2p": 40, "N 2p": 34, "S 3p": 16, "O 2p": 6, "the rest": 3}, "shares_of_the_highest_filled_state_percent": {"C 2p": 71, "O 2p": 22, "S 3p": 2, "H 1s": 2, "N 2p": 1, "the rest": 2}, "shares_of_the_lowest_empty_state_percent": {"C 2p": 39, "N 2p": 33, "S 3p": 18, "O 2p": 6, "the rest": 3}}, "structure": {"cell": {"a": 3.914, "b": 8.006, "c": 20.22, "alpha": 90.14, "beta": 92.28, "gamma": 100.21}, "sites": [["C", "2i", 0.0284, 0.1156, 0.1607], ["C", "2i", 0.0719, 0.9923, 0.787], ["C", "2i", 0.1179, 0.9263, 0.9023], ["C", "2i", 0.1959, 0.3258, 0.0521], ["C", "2i", 0.2168, 0.2715, 0.4557], ["C", "2i", 0.2942, 0.4065, 0.4123], ["C", "2i", 0.2932, 0.1174, 0.4356], ["C", "2i", 0.3159, 0.1373, 0.7982], ["C", "2i", 0.3659, 0.0738, 0.9127], ["C", "2i", 0.3962, 0.3914, 0.7358], ["C", "2i", 0.4452, 0.3887, 0.3515], ["C", "2i", 0.443, 0.0994, 0.3746], ["C", "2i", 0.477, 0.7662, 0.6686], ["C", "2i", 0.4682, 0.1796, 0.8605], ["H", "2i", 0.0403, 0.0361, 0.2625], ["H", "2i", 0.097, 0.2894, 0.502], ["H", "2i", 0.0934, 0.4113, 0.0854], ["H", "2i", 0.2229, 0.2282, 0.1701], ["H", "2i", 0.2236, 0.3813, 0.003], ["H", "2i", 0.2364, 0.0072, 0.467], ["H", "2i", 0.3289, 0.7101, 0.1328], ["H", "2i", 0.3615, 0.7812, 0.7153], ["H", "2i", 0.4492, 0.3055, 0.0718], ["H", "2i", 0.4845, 0.1019, 0.9617], ["H", "2i", 0.4951, -0.0243, 0.3607], ["O", "2i", 0.0385, 0.8303, 0.957], ["O", "2i", 0.4289, 0.2299, 0.7419], ["N", "2i", 0.237, 0.5711, 0.4182], ["N", "2i", 0.3404, 0.6554, 0.3673], ["N", "2i", 0.4751, 0.5482, 0.3241], ["S", "2i", 0.2289, 0.5073, 0.7885]], "relaxed_in": "r²SCAN+rVV10", "starting_structure": "a measured one from the Crystallography Open Database"}, "ground_state": {"method": "r²SCAN+rVV10", "program": "our DFT code", "energy_above_hull_meV_per_atom": 314, "magnetic_order": "none"}, "notes_on_the_results": {"notes": ["What a shell has below the lowest energy that is counted, as in the 2s bands of N, O and F, is left out, so its count can be short. That limit may run through a band here, so the marks and centres of N 2p may depend on it.", "The remaining notes are on the crystal's structure and ground state.", "Its volume ends 8% smaller and its cell's a ends 7% shorter than in the measured structure from which it began. The calculation leaves out thermal and zero-point expansion."]}, "run_times": {"this_property": ["Our DFT code, r²SCAN+rVV10 single point with density of states (62 atoms, 84 k-points, 315-point k-mesh for the density of states): 4.8 min on 16 vCPUs (Intel Xeon)."]}}